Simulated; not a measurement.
{"formula": "Y3Sb", "space_group": "P4_2/n", "property": "Mössbauer parameters", "of": {"nucleus": "121Sb"}, "method": {"name": "r²SCAN+rVV10", "program": "dft", "known_error": "In our tests its isomer shifts missed 16 measured ones by 0.5 mm/s on average, and its quadrupole couplings missed 83 measured ones of various elements, three of them Sb's, by 10% in the median."}, "notes": ["The parameters are for atoms at rest. Velocities are for the γ ray of 37.13 keV. The coupling is eQVzz, for the ground level's tabulated quadrupole moment Q of −543 mb (Stone, IAEA, INDC(NDS)-0833, 2021).", "The hyperfine field rests on the calculated magnetic order, leaves out its orbital and dipolar parts, and isn't given as a value. At Sb in Pd₂MnSb it was 15% too large (Phys. Rev. C 13, OSTI 7362589).", "The isomer shift is against InSb, from the density at the nucleus by a straight line that is fitted to the measured shifts of 16 sites. In our tests that line put InSb itself at +0.47 mm/s, and not at zero. How well it ranks similar crystals hasn't been tested.", "Spin–orbit coupling is left out, which can move the gradients at and beside Sb. In our tests it moved some heavy elements' by next to nothing, and Bi's in Bi₂Se₃ by over half.", "The gradients are those of the magnetic state, whose order, uneven filling of the orbitals or slight distortion can give a site a gradient or an asymmetry that the structure's symmetry forbids.", "A range runs over a site's atoms, which the magnetic state makes differ."], "caution": "The crystal's structure or ground state is in some doubt; see the notes after the results.", "values": {"sites": {"Sb": {"isomer_shift_mm_per_s": 1.91, "quadrupole_coupling_mm_per_s": {"from": 1.32, "to": 1.53}, "Vzz_1e21_V_per_m2": {"from": -3.49, "to": -3.01}, "asymmetry": {"from": 0.11, "to": 0.32}, "contact_hyperfine_field_T": null}}}, "structure": {"origin_choice": 2, "cell": {"a": 12.384, "c": 6.192}, "sites": [["Y", "8g", 0.0368, 0.5777, 0.23], ["Y", "8g", 0.1074, 0.2176, 0.0367], ["Y", "8g", 0.1404, 0.6674, 0.7139], ["Sb", "8g", 0.05, 0.2063, 0.5425]], "relaxed_in": "r²SCAN+rVV10", "starting_structure": "a calculated one from the Materials Project"}, "ground_state": {"method": "r²SCAN+rVV10", "program": "dft", "energy_above_hull_meV_per_atom": 11, "magnetic_order": "antiferromagnetic", "kind_of_order_is_decided_in_this_method": false}, "notes_on_the_results": {"notes": ["At Sb the calculation gives a contact hyperfine field of size 2.5 to 3.4 T.", "By Löwdin's projections, Sb's valence shell holds 1.47 s and 3.91 p electrons, of which the p orbital along the axis of Vzz holds 1.32 electrons, and the two across it 1.30 each on average. These counts move charge from anions to cations, so they compare only between sites with like neighbours, and to about 0.03 electron. In our tests an imbalance of under 0.2 electron followed the gradient poorly. In a few test crystals an s electron was worth about −19 mm/s of shift, and a p electron +1.", "The remaining notes are on the crystal's structure and ground state.", "The magnetic order is undecided, since the lowest states are too close to rank with confidence. DFT often gives a metal weak moments that the real one lacks, so this one's may not be real.", "In its magnetic order, a distortion shifts atoms by up to 0.02 Å, which is averaged out in the structure that is given."]}, "run_times": {"this_property": ["r²SCAN+rVV10 single point with electric field gradients, with its SCF unconverged, 2 runs (64 atoms, 72 k-points, spin-polarised): 22 to 78 min each on 32 vCPUs (AMD EPYC).", "r²SCAN+rVV10 single point with electric field gradients, with its SCF unconverged, 2 runs (64 atoms, 32 k-points, spin-polarised): 35 to 72 min each on 16 vCPUs (AMD EPYC).", "r²SCAN+rVV10 single point with electric field gradients, 2 runs (64 atoms, spin-polarised): 62 min (32 k-points) and 66 min (72 k-points) on 32 vCPUs (Intel Xeon).", "r²SCAN+rVV10 single point, with its SCF unconverged (64 atoms, 48 k-points, spin-polarised): 81 min on 16 vCPUs (AMD EPYC).", "r²SCAN+rVV10 single point (64 atoms, 48 k-points, spin-polarised): 60 min on 32 vCPUs (Intel Xeon).", "Together these used 204 vCPU-hours."]}}